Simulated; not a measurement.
{"formula": "CdSiAs2", "space_group": "I-42d", "property": "the electronic permittivity and Born charges in a chosen functional, on the same structure", "method": {"name": "the electrons' response, starting from the crystal as relaxed in r²SCAN", "program": "our DFT code", "settings": {"functional": "hse06"}, "run_in": "HSE06", "as_run": ["Our DFT code calculated the response to a field by perturbation theory in HSE06, on the structure from r²SCAN."], "by_quantity": ["birefringence: HSE06, on the structure from r²SCAN, of the electrons alone, at long wavelengths; in size", "electronic permittivity: HSE06, on the structure from r²SCAN", "refractive index: HSE06, on the structure from r²SCAN, of the electrons alone, at long wavelengths"], "in_general": "Perturbation theory in the chosen functional, with no U, gives the electrons' response to a uniform field, with local fields and exchange and correlation. The structure and magnetic order stay the ground state's, so a difference between functionals is the electrons' alone. Against about 20 crystals' measurements, the mean permittivity in PBEsol was typically 10% high, in r²SCAN 4% high and in HSE06 2% off, more at narrow gaps. Our DFT code, or in a repeat VASP, gives the permittivity and the Born charges, and our own scripts impose the crystal's symmetry and the charges' sum rule, and take square roots for the indices."}, "notes": ["Our DFT code calculated the response to a field by perturbation theory in HSE06, on the structure from r²SCAN."], "structure": {"cell": {"a": 5.918, "c": 10.937}, "sites": [["Cd", "4a", 0, 0, 0], ["Si", "4b", 0, 0, 0.5], ["As", "8d", 0.2905, 0.25, 0.125]], "relaxed_in": "r²SCAN", "starting_structure": "a calculated one from the Materials Project"}, "values": {"electronic_permittivity_in_HSE06": 10.64, "refractive_index_in_HSE06": 3.261, "birefringence_in_HSE06": 0.02}, "notes_on_the_results": {"notes": ["Electronic permittivity ε∞, with the ions held: 10.68 in the plane of a and b and 10.55 along c, with a mean of 10.64. Well below the gap and above the vibrations, the mean gives a refractive index of 3.261, and the birefringence is 0.020, with the lower index for a field along c.", "Born charges in e, as means over directions: Cd +2.16 (principal values +1.78, +2.35 and +2.35), Si +1.94, As −2.05 (principal values −2.20, −2.11 and −1.84)."]}, "run_times": {"this_calculation": ["Our DFT code, HSE06 single point (8 atoms, 75 k-points): 20 s on 16 vCPUs (AMD EPYC).", "Our DFT code, HSE06 DFPT permittivity and Born charges with their ground state (8 atoms, 75 k-points, 1,600-point non-uniform k-mesh for the field's response in a reduced basis, 2×2×2 k-mesh for the exact exchange in that response): 22 min on 32 vCPUs (AMD EPYC).", "Together these used 12 vCPU-hours."]}}